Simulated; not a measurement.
{"formula": "Ra2LuNbO6", "space_group": "Fm-3m", "property": "spin–orbit splittings at the band edges", "method": {"name": "r²SCAN with spin–orbit coupling", "program": "dft", "known_error": "In our tests on 11 semiconductors with no atom heavier than tellurium, r²SCAN's split-off energies were typically 5% under the measured ones (in Carrier and Wei, arXiv:cond-mat/0403409), while its gaps are usually too narrow, and its spin splittings have had only one test against measurement (Sakano et al., arXiv:1205.3005)."}, "notes": ["The bands, and so the gap, were made self-consistent with spin–orbit coupling, with no atom moved.", "The crystal has an inversion, which with time reversal keeps every level twofold, so no band's spins are split.", "r²SCAN puts lutetium's filled 4f level too high, so it may form the valence top here or mix into it, where a real crystal's doesn't.", "The remaining notes are on the crystal's structure and ground state.", "Nearly all the compounds of Ra from which the hull is built are copies of like elements' compounds, so a missing competing phase is likelier than usual.", "In a wide-gap oxide of Ti, V, Nb, Ta, Mo or W, the gap in r²SCAN is typically 0 to 15% below the measured edge of absorption, by our tests.", "With spin–orbit coupling a gap in r²SCAN is usually too narrow, so it needn't be nearer the real one than the gap without."], "values": {"r²SCAN_gap_without_the_coupling_eV": 3.45, "r²SCAN_gap_with_the_coupling_eV": 3.35, "valence_top_at": "Γ", "conduction_bottom_at": "X", "valence_spin_splitting_meV": 0, "valence_spin_splitting_coefficient_α_eV_Å": 0, "conduction_spin_splitting_meV": 0, "conduction_spin_splitting_coefficient_α_eV_Å": 0}, "structure": {"cell": {"a": 8.471}, "sites": [["Ra", "8c", 0.25, 0.25, 0.25], ["Lu", "4a", 0, 0, 0], ["Nb", "4b", 0.5, 0.5, 0.5], ["O", "24e", 0.2627, 0, 0]], "relaxed_in": "r²SCAN", "starting_structure": "a guess, made by putting other elements into another crystal's structure, with its cell estimated from like compounds, by learned potentials and a fit to DFT's volumes"}, "ground_state": {"method": "r²SCAN", "program": "dft", "energy_above_hull_meV_per_atom": 0, "magnetic_order": "none"}, "notes_on_the_results": {"notes": ["Without the coupling, neither edge is a threefold level that lies clear of the other bands, so no split-off energy is given."]}, "run_times": {"this_property": ["r²SCAN+SOC single point with band energies (10 atoms, 4×4×4 k-mesh, with a search for the band edges over many further k-points): 45 s on 16 vCPUs (Intel Xeon)."]}}